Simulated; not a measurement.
{"formula": "La2Pd4Zn3Ge", "space_group": "P-4m2", "property": "Bader charges", "method": {"name": "r²SCAN, with Bader's analysis of the density", "program": "our DFT code", "known_error": "In our tests on over 100 crystals, our DFT code's and VASP's mean charges of an element differed by 0.01 e in the median, and by about 0.3 e at most, in perchlorates, where our DFT code's match a calculation with all the electrons."}, "notes": ["Sites are numbered by element in the order of the structure's list, and are given only where an element's atoms differ by 0.05 e or more.", "A Bader charge is not an oxidation state: in a salt it's usually smaller, and in an alloy it also counts how the atoms share the space.", "Our own script averages the atoms' charges, and gives any maximum of the density on a bond between two like atoms of a non-metal or metalloid to those atoms.", "Electrons between the atoms, as in an electride, count as an atom's unless the density has a maximum there."], "structure": {"cell": {"a": 4.502, "c": 9.599}, "sites": [["La", "2g", 0, 0.5, 0.2439], ["Pd", "1a", 0, 0, 0], ["Pd", "1b", 0.5, 0.5, 0], ["Pd", "2g", 0, 0.5, 0.6176], ["Zn", "1c", 0.5, 0.5, 0.5], ["Zn", "2g", 0, 0.5, 0.8775], ["Ge", "1d", 0, 0, 0.5]], "relaxed_in": "r²SCAN", "starting_structure": "a calculated one from the Alexandria database"}, "values": {"mean_charges_e": {"La": 1.62, "Pd": -0.87, "Zn": 0.14, "Ge": -0.17}, "charges_of_unlike_sites_e": {"Pd1": -0.78, "Pd2": -0.79, "Pd3": -0.96, "Zn1": 0.2, "Zn2": 0.11}, "mean_basin_volumes_Å3": {"La": 22.2, "Pd": 21.8, "Zn": 14.9, "Ge": 18.6}}, "ground_state": {"method": "r²SCAN", "program": "our DFT code", "energy_above_hull_meV_per_atom": 53, "magnetic_order": "none"}, "run_times": {"this_property": ["Our DFT code, r²SCAN single point with Bader charges (10 atoms, 486 k-points): 69 s on 4 vCPUs (AMD EPYC)."]}}